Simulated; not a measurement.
{"formula": "Tl6MnNbS8", "space_group": "P-43m", "property": "band gap", "method": {"name": "HSE06, without phonons or spin–orbit coupling", "program": "dft", "known_error": "In our tests on 44 magnetic insulators of 3d metals, HSE06 missed the measured gap, mostly an edge of absorption, by 0.7 eV on average, and was usually too wide."}, "notes": ["Whether the gap is direct is left open, since the calculated cell is nearly 2 copies of a smaller one, whose bands it folds together.", "Spin–orbit coupling, which is left out, may narrow or close this gap.", "In our tests on 202 insulators with thallium, it took 0.15 eV off the gap in the median, and up to 1.0.", "HSE06 can hold up moments and open a false gap in a compound that is really a metal, as many with one d electron or a mixed valence are.", "HSE06 with spin–orbit coupling isn't set up here for magnets.", "The remaining notes are on the crystal's structure and ground state.", "The ground state's two gaps alone don't show whether spin–orbit coupling has inverted the bands.", "r²SCAN+rVV10 can choose the wrong magnetic order, or give one to a crystal that really has none."], "caution": "The crystal's structure or ground state is in some doubt; see the notes after the results.", "structure": {"cell": {"a": 7.557}, "sites": [["Tl", "3c", 0, 0.5, 0.5], ["Tl", "3d", 0.5, 0, 0], ["Mn", "1a", 0, 0, 0], ["Nb", "1b", 0.5, 0.5, 0.5], ["S", "4e", 0.1613, 0.1613, 0.1613], ["S", "4e", 0.6743, 0.6743, 0.6743]], "relaxed_in": "r²SCAN+rVV10", "starting_structure": "a calculated one, made by putting other elements into a structure from the Materials Project or the Crystallography Open Database and relaxing it with the learned potential PET-OMat"}, "values": {"band_gap_eV": 0.46, "gap_type": null, "least_direct_gap_eV": null, "band_gap_with_spin_orbit_eV": null}, "ground_state": {"method": "r²SCAN+rVV10", "program": "dft", "energy_above_hull_meV_per_atom": 46, "band_gap_eV": 0.12, "band_gap_with_spin_orbit_eV": 0.06, "magnetic_order": "ferromagnetic"}, "notes_on_the_results": {"notes": ["The remaining notes are on the crystal's structure and ground state.", "The gap depends on the magnetic order: on the k-points of the final runs in r²SCAN+rVV10, an order with opposed spins at +7.7 meV per Mn has a gap about 0.9 eV wider than the given order's.", "Calculated moments can open a gap as narrow as this crystal's in one that is really a metal, as r²SCAN's do in TaSe₂, though a real gap may also be wider."]}, "run_times": {"this_property": ["HSE06 single point with band energies, 2 runs (16 atoms, 3×3×3 k-mesh, bands at 3 k-points, spin-polarised): 72 to 95 s each on 16 vCPUs (Intel Xeon).", "HSE06 single point with band energies (16 atoms, 3×3×3 k-mesh, bands at 3 k-points, spin-polarised): 66 s on 32 vCPUs (Intel Xeon).", "PBEsol+U single point, 4 runs (16 atoms, 2×2×2 k-mesh, spin-polarised): 9 to 23 s each on 4 vCPUs (Intel Xeon), summing to 65 s.", "PBEsol+U search for the lowest filling of the orbitals (16 atoms, 2×2×2 k-mesh, spin-polarised, light settings): 20 s on 4 vCPUs (Intel Xeon).", "Together these used 85 vCPU-minutes."]}}